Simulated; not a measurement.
{"formula": "PbV2O6", "space_group": "Pnma", "property": "effective masses", "method": {"name": "r²SCAN without spin–orbit coupling or phonons, as the bare bands' conductivity masses, averaged over each edge's carriers at 300 K", "program": "The DFT code and BoltzTraP2 26.3.1"}, "notes": ["A carrier's mass is the harmonic mean over directions.", "The distance to the next band is the least at one k-point, among the states within 0.1 eV of the edge.", "Spin–orbit coupling on its heavy atoms can change the masses markedly.", "Values are capped at 50 mₑ. A heavier mass is only rough, and the interpolation's noise can make it far too light.", "Coordinates of k are in the reciprocal axes of the conventional cell.", "The remaining notes are on the crystal's structure and ground state.", "A real form can lie above another if it is made at high pressure or temperature. DFT can also misrank two forms, as r²SCAN puts rutile above anatase, and hcp Co above bcc.", "In our tests on thirteen oxides of pentavalent V, the gap in r²SCAN was from 13% narrower than the measured one to 30% wider, and more often wider."], "caution": "Some of these results are doubtful; see the notes after them.", "values": {"electron_mass_mₑ": 6.9, "electron_masses_by_direction_mₑ": {"along b": 3.4, "along a": 7.5, "along c": "over 50"}, "electron_density_of_states_mass_mₑ": 12, "effective_density_of_conduction_states_at_300_K_per_cm3": 9.9e+20, "conduction_bottom_at": "zone-boundary point k = (0, 0.5, 0.5)", "distance_to_the_next_conduction_band_eV": 0.0, "hole_mass_mₑ": 2.1, "hole_masses_by_direction_mₑ": {"along c": 1.1, "along a": 2.2, "along b": 12}, "hole_density_of_states_mass_mₑ": 3.1, "effective_density_of_valence_states_at_300_K_per_cm3": 1.4e+20, "valence_top_at": "Γ", "distance_to_the_next_valence_band_eV": 0.21}, "structure": {"cell": {"a": 9.771, "b": 3.628, "c": 12.876}, "sites": [["Pb", "4c", 0.1319, 0.25, 0.1171], ["V", "4c", 0.0052, 0.25, 0.6318], ["V", "4c", 0.2396, 0.25, 0.4053], ["O", "4c", 0.0317, 0.25, 0.4041], ["O", "4c", 0.1726, 0.25, 0.6049], ["O", "4c", 0.2783, 0.25, 0.2842], ["O", "4c", 0.3113, 0.25, 0.928], ["O", "4c", 0.3904, 0.25, 0.4723], ["O", "4c", 0.4811, 0.25, 0.7419]], "relaxed_in": "r²SCAN", "starting_structure": "a calculated one from the Materials Project"}, "ground_state": {"method": "r²SCAN", "program": "dft", "energy_above_hull_meV_per_atom": 11, "magnetic_order": "none"}, "notes_on_the_results": {"notes": ["Electrons, whose edge lies at the zone-boundary point k = (0, 0.5, 0.5): 3.42 mₑ along b, 7.54 along a and 110 along c, with a harmonic mean of 6.91. Their density-of-states mass, with all bands and valleys, is 11.6 mₑ. Two bands meet at the edge, to within 5 meV.", "The remaining notes are on the crystal's structure and ground state.", "Another structure of this formula, one from the Materials Project in space group C2/m, lies 7 meV per atom below the crystal."], "on_the_method": {"known_error": "We have no test on bands as narrow as its electrons', whose masses depend strongly on the functional, and whose real carriers often hop as small polarons, while in our tests the holes' masses of nine semiconductors were 13% off HSE06's."}}, "run_times": {"this_property": ["r²SCAN single point with band energies, 6 runs (36 atoms, 20 k-points): from 18 s (bands at 36 k-points) to 1.9 min (bands at 320 k-points) on 16 vCPUs (Intel Xeon), summing to 6.5 min.", "r²SCAN single point with band energies (36 atoms, 20 k-points, bands at 2 k-points): 23 s on 4 vCPUs (Intel Xeon).", "BoltzTraP2, band interpolation and Boltzmann transport (36 atoms, 13 bands, 573 irreducible k-points): 21 s on 4 vCPUs (AMD EPYC).", "Together these used 1.8 vCPU-hours."]}}